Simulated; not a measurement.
{"material": "amorphous NbYO₄ on GaN", "family": "amorphous insulators on GaN and silicon carbide", "design": {"channel": "GaN", "host": "Y", "guest": "Nb", "share": 0.5, "nitrogen": 0}, "what": "one periodic stack of amorphous NbYO₄ and GaN(0001), with two interfaces", "formula": "Ga120Nb17Y17H18N120O77", "method": "Quenched from the melt with the learned potential PET-MAD, and partly relaxed in r²SCAN with the channel's inner planes held. The barriers use this stack's line-up, HSE06 edges for the channel, and dielectric-dependent PBE0 edges for the vibrating glass. The channel is two mirrored halves, whose backs are capped with hydrogen and face each other across a gap.", "check_against_measurements": {"summary": "Barriers for holes were compared with 18 photoemission values from three groups, mostly of simple oxides on GaN. A change of insulator within one group's values was 0.63 eV off, against 1.03 eV for predicting no change, but among the metal oxides alone it was hardly better than predicting no change. Barriers for electrons failed the same check (1.6 eV off, no better than no change), and oxynitrides, the interface's own dipole and the other properties are unchecked.", "properties": {"barrier for holes": {"bar": "missed, with an error in a change of 0.63 eV, where 0.5 was allowed and predicting no change gives 1.03", "least_change_taken_as_resolved": "0.65 eV"}}, "failed": {"barrier for electrons": "an error in a change of 1.63 eV, against a bar of 0.50 and 1.60 for predicting no change"}}, "known_limit": "Against 12 measured cases on GaN and SiC, ten of this method's conduction edges were within about 0.8 eV, as often high as low. MgO's was about 3 eV too low, and that of an oxide of Al and Ti 1.5 eV too high. So a change in the barrier for electrons between insulators was no better than predicting none.", "caveats": ["By our own rule, a cell is partly crystallised if its cations' strongest Bragg peak is over half a perfect crystal's. Glassy ones have 0.15 to 0.4 of it, and some lie between.", "The hybrid's gaps of these glasses can miss those of real films by about 2 eV either way. Silica's is 9.9 eV against a measured 8.9 (Afanas'ev and Stesmans, 2000), and MgO's barriers on GaN are 2.3 eV for holes and 0.1 for electrons, against a measured 1.2 and 2.8 (Supardan and colleagues, 2019)."], "quench_ps": 13.8, "partly_crystallised": false, "strongest_bragg_peak_of_the_cations": 0.298, "barriers_ev": {"electrons": 0.48, "holes": 1.821}, "r2scan_gap_at_one_k_point_ev": 2.14, "largest_force_left_ev_angstrom": 0.137, "structure_from_learned_potential": {"lattice_angstrom": [[9.567, 5.524, 0.0], [-9.567, 5.524, 0.0], [0.0, 0.0, 47.227]], "sites_fractional": [["Ga", 0.9991, 0.4989, 0.5935], ["Ga", 0.1625, 0.8299, 0.5955], ["Ga", 0.001, 0.9954, 0.5947], ["Ga", 0.1611, 0.332, 0.5943], ["Ga", 0.333, 0.6651, 0.5945], ["Ga", 0.3315, 0.1636, 0.5907], ["Ga", 0.4959, 0.5001, 0.597], ["Ga", 0.6695, 0.8351, 0.5943], ["Ga", 0.4956, 0.9946, 0.5942], ["Ga", 0.6649, 0.3323, 0.5929], ["Ga", 0.8282, 0.6618, 0.5932], ["Ga", 0.8343, 0.1675, 0.5961], ["N", 0.1668, 0.6662, 0.5808], ["N", 0.3294, 0.9943, 0.5803], ["N", 0.164, 0.1637, 0.5803], ["N", 0.3314, 0.4984, 0.5808], ["N", 0.5004, 0.8326, 0.5808], ["N", 0.4998, 0.3361, 0.5807], ["N", 0.6618, 0.6638, 0.5811], ["N", 0.8362, 0.0023, 0.5813], ["N", 0.6641, 0.1631, 0.5814], ["N", 0.8306, 0.4965, 0.5802], ["N", 0.997, 0.8282, 0.5801], ["N", 0.9955, 0.3314, 0.58], ["Ga", 0.167, 0.6669, 0.5396], ["Ga", 0.3325, 0.9981, 0.539], ["Ga", 0.1653, 0.1662, 0.5391], ["Ga", 0.3334, 0.4998, 0.5397], ["Ga", 0.5, 0.8331, 0.5394], ["Ga", 0.5006, 0.3352, 0.5392], ["Ga", 0.6654, 0.6659, 0.5397], ["Ga", 0.834, 0.0007, 0.5398], ["Ga", 0.6669, 0.1658, 0.5396], ["Ga", 0.8334, 0.4998, 0.5389], ["Ga", 0.0001, 0.833, 0.5393], ["Ga", 0.9993, 0.3328, 0.5393], ["N", 0.0, 0.5, 0.5256], ["N", 0.1667, 0.8333, 0.5256], ["N", 0.0, 0.0, 0.5256], ["N", 0.1667, 0.3333, 0.5256], ["N", 0.3333, 0.6667, 0.5256], ["N", 0.3333, 0.1667, 0.5256], ["N", 0.5, 0.5, 0.5256], ["N", 0.6667, 0.8333, 0.5256], ["N", 0.5, 0.0, 0.5256], ["N", 0.6667, 0.3333, 0.5256], ["N", 0.8333, 0.6667, 0.5256], ["N", 0.8333, 0.1667, 0.5256], ["Ga", 0.0, 0.5, 0.4841], ["Ga", 0.1667, 0.8333, 0.4841], ["Ga", 0.0, 0.0, 0.4841], ["Ga", 0.1667, 0.3333, 0.4841], ["Ga", 0.3333, 0.6667, 0.4841], ["Ga", 0.3333, 0.1667, 0.4841], ["Ga", 0.5, 0.5, 0.4841], ["Ga", 0.6667, 0.8333, 0.4841], ["Ga", 0.5, 0.0, 0.4841], ["Ga", 0.6667, 0.3333, 0.4841], ["Ga", 0.8333, 0.6667, 0.4841], ["Ga", 0.8333, 0.1667, 0.4841], ["N", 0.1667, 0.6667, 0.4706], ["N", 0.3333, 1.0, 0.4706], ["N", 0.1667, 0.1667, 0.4706], ["N", 0.3333, 0.5, 0.4706], ["N", 0.5, 0.8333, 0.4706], ["N", 0.5, 0.3333, 0.4706], ["N", 0.6667, 0.6667, 0.4706], ["N", 0.8333, 1.0, 0.4706], ["N", 0.6667, 0.1667, 0.4706], ["N", 0.8333, 0.5, 0.4706], ["N", 0.0, 0.8333, 0.4706], ["N", 1.0, 0.3333, 0.4706], ["Ga", 0.1667, 0.6667, 0.4291], ["Ga", 0.3333, 1.0, 0.4291], ["Ga", 0.1667, 0.1667, 0.4291], ["Ga", 0.3333, 0.5, 0.4291], ["Ga", 0.5, 0.8333, 0.4291], ["Ga", 0.5, 0.3333, 0.4291], ["Ga", 0.6667, 0.6667, 0.4291], ["Ga", 0.8333, 1.0, 0.4291], ["Ga", 0.6667, 0.1667, 0.4291], ["Ga", 0.8333, 0.5, 0.4291], ["Ga", 0.0, 0.8333, 0.4291], ["Ga", 1.0, 0.3333, 0.4291], ["N", 0.0, 0.5, 0.4156], ["N", 0.1667, 0.8333, 0.4156], ["N", 0.0, 0.0, 0.4156], ["N", 0.1667, 0.3333, 0.4156], ["N", 0.3333, 0.6667, 0.4156], ["N", 0.3333, 0.1667, 0.4156], ["N", 0.5, 0.5, 0.4156], ["N", 0.6667, 0.8333, 0.4156], ["N", 0.5, 0.0, 0.4156], ["N", 0.6667, 0.3333, 0.4156], ["N", 0.8333, 0.6667, 0.4156], ["N", 0.8333, 0.1667, 0.4156], ["Ga", 0.0, 0.5, 0.3741], ["Ga", 0.1667, 0.8333, 0.3741], ["Ga", 0.0, 0.0, 0.3741], ["Ga", 0.1667, 0.3333, 0.3741], ["Ga", 0.3333, 0.6667, 0.3741], ["Ga", 0.3333, 0.1667, 0.3741], ["Ga", 0.5, 0.5, 0.3741], ["Ga", 0.6667, 0.8333, 0.3741], ["Ga", 0.5, 0.0, 0.3741], ["Ga", 0.6667, 0.3333, 0.3741], ["Ga", 0.8333, 0.6667, 0.3741], ["Ga", 0.8333, 0.1667, 0.3741], ["N", 0.1667, 0.6667, 0.3606], ["N", 0.3333, 1.0, 0.3606], ["N", 0.1667, 0.1667, 0.3606], ["N", 0.3333, 0.5, 0.3606], ["N", 0.5, 0.8333, 0.3606], ["N", 0.5, 0.3333, 0.3606], ["N", 0.6667, 0.6667, 0.3606], ["N", 0.8333, 1.0, 0.3606], ["N", 0.6667, 0.1667, 0.3606], ["N", 0.8333, 0.5, 0.3606], ["N", 0.0, 0.8333, 0.3606], ["N", 1.0, 0.3333, 0.3606], ["H", 0.3333, 1.0, 0.339], ["H", 0.1667, 0.1667, 0.339], ["H", 0.3333, 0.5, 0.339], ["H", 0.5, 0.8333, 0.339], ["H", 0.6667, 0.6667, 0.339], ["H", 0.6667, 0.1667, 0.339], ["H", 0.8333, 0.5, 0.339], ["H", 0.0, 0.8333, 0.339], ["H", 1.0, 0.3333, 0.339], ["Ga", 0.9987, 0.5012, 0.9989], ["Ga", 0.1678, 0.8373, 0.9992], ["Ga", 0.9905, 0.0001, 0.999], ["Ga", 0.1699, 0.339, 0.9993], ["Ga", 0.333, 0.6759, 0.9993], ["Ga", 0.3319, 0.1691, 0.9998], ["Ga", 0.5041, 0.505, 0.0013], ["Ga", 0.6659, 0.834, 0.0005], ["Ga", 0.5026, 0.0022, 0.0038], ["Ga", 0.6669, 0.3341, 0.0011], ["Ga", 0.8341, 0.6696, 0.9972], ["Ga", 0.8344, 0.1685, 0.003], ["N", 0.1638, 0.6698, 0.0134], ["N", 0.3336, 0.0044, 0.0138], ["N", 0.1628, 0.1677, 0.0124], ["N", 0.3357, 0.5077, 0.0128], ["N", 0.5004, 0.8337, 0.0146], ["N", 0.4989, 0.3337, 0.0136], ["N", 0.6696, 0.669, 0.0137], ["N", 0.8302, 0.0002, 0.0149], ["N", 0.6679, 0.1699, 0.0156], ["N", 0.8329, 0.502, 0.0131], ["N", 0.0009, 0.8376, 0.0123], ["N", 0.0038, 0.3369, 0.0134], ["Ga", 0.1662, 0.6671, 0.0545], ["Ga", 0.3324, 0.0004, 0.0551], ["Ga", 0.1656, 0.1665, 0.0543], ["Ga", 0.3336, 0.5014, 0.0545], ["Ga", 0.5001, 0.8324, 0.0554], ["Ga", 0.4999, 0.333, 0.055], ["Ga", 0.668, 0.6671, 0.0548], ["Ga", 0.8332, 0.9995, 0.0555], ["Ga", 0.6671, 0.1675, 0.0561], ["Ga", 0.8339, 0.5011, 0.0543], ["Ga", 0.9999, 0.8336, 0.0539], ["Ga", 0.0014, 0.3347, 0.0548], ["N", 0.0, 0.5, 0.0685], ["N", 0.1667, 0.8333, 0.0685], ["N", 0.0, 0.0, 0.0685], ["N", 0.1667, 0.3333, 0.0685], ["N", 0.3333, 0.6667, 0.0685], ["N", 0.3333, 0.1667, 0.0685], ["N", 0.5, 0.5, 0.0685], ["N", 0.6667, 0.8333, 0.0685], ["N", 0.5, 0.0, 0.0685], ["N", 0.6667, 0.3333, 0.0685], ["N", 0.8333, 0.6667, 0.0685], ["N", 0.8333, 0.1667, 0.0685], ["Ga", 0.0, 0.5, 0.11], ["Ga", 0.1667, 0.8333, 0.11], ["Ga", 0.0, 0.0, 0.11], ["Ga", 0.1667, 0.3333, 0.11], ["Ga", 0.3333, 0.6667, 0.11], ["Ga", 0.3333, 0.1667, 0.11], ["Ga", 0.5, 0.5, 0.11], ["Ga", 0.6667, 0.8333, 0.11], ["Ga", 0.5, 0.0, 0.11], ["Ga", 0.6667, 0.3333, 0.11], ["Ga", 0.8333, 0.6667, 0.11], ["Ga", 0.8333, 0.1667, 0.11], ["N", 0.1667, 0.6667, 0.1235], ["N", 0.3333, 1.0, 0.1235], ["N", 0.1667, 0.1667, 0.1235], ["N", 0.3333, 0.5, 0.1235], ["N", 0.5, 0.8333, 0.1235], ["N", 0.5, 0.3333, 0.1235], ["N", 0.6667, 0.6667, 0.1235], ["N", 0.8333, 1.0, 0.1235], ["N", 0.6667, 0.1667, 0.1235], ["N", 0.8333, 0.5, 0.1235], ["N", 0.0, 0.8333, 0.1235], ["N", 1.0, 0.3333, 0.1235], ["Ga", 0.1667, 0.6667, 0.165], ["Ga", 0.3333, 1.0, 0.165], ["Ga", 0.1667, 0.1667, 0.165], ["Ga", 0.3333, 0.5, 0.165], ["Ga", 0.5, 0.8333, 0.165], ["Ga", 0.5, 0.3333, 0.165], ["Ga", 0.6667, 0.6667, 0.165], ["Ga", 0.8333, 1.0, 0.165], ["Ga", 0.6667, 0.1667, 0.165], ["Ga", 0.8333, 0.5, 0.165], ["Ga", 0.0, 0.8333, 0.165], ["Ga", 1.0, 0.3333, 0.165], ["N", 0.0, 0.5, 0.1785], ["N", 0.1667, 0.8333, 0.1785], ["N", 0.0, 0.0, 0.1785], ["N", 0.1667, 0.3333, 0.1785], ["N", 0.3333, 0.6667, 0.1785], ["N", 0.3333, 0.1667, 0.1785], ["N", 0.5, 0.5, 0.1785], ["N", 0.6667, 0.8333, 0.1785], ["N", 0.5, 0.0, 0.1785], ["N", 0.6667, 0.3333, 0.1785], ["N", 0.8333, 0.6667, 0.1785], ["N", 0.8333, 0.1667, 0.1785], ["Ga", 0.0, 0.5, 0.22], ["Ga", 0.1667, 0.8333, 0.22], ["Ga", 0.0, 0.0, 0.22], ["Ga", 0.1667, 0.3333, 0.22], ["Ga", 0.3333, 0.6667, 0.22], ["Ga", 0.3333, 0.1667, 0.22], ["Ga", 0.5, 0.5, 0.22], ["Ga", 0.6667, 0.8333, 0.22], ["Ga", 0.5, 0.0, 0.22], ["Ga", 0.6667, 0.3333, 0.22], ["Ga", 0.8333, 0.6667, 0.22], ["Ga", 0.8333, 0.1667, 0.22], ["N", 0.1667, 0.6667, 0.2335], ["N", 0.3333, 1.0, 0.2335], ["N", 0.1667, 0.1667, 0.2335], ["N", 0.3333, 0.5, 0.2335], ["N", 0.5, 0.8333, 0.2335], ["N", 0.5, 0.3333, 0.2335], ["N", 0.6667, 0.6667, 0.2335], ["N", 0.8333, 1.0, 0.2335], ["N", 0.6667, 0.1667, 0.2335], ["N", 0.8333, 0.5, 0.2335], ["N", 0.0, 0.8333, 0.2335], ["N", 1.0, 0.3333, 0.2335], ["H", 0.3333, 1.0, 0.2551], ["H", 0.1667, 0.1667, 0.2551], ["H", 0.3333, 0.5, 0.2551], ["H", 0.5, 0.8333, 0.2551], ["H", 0.6667, 0.6667, 0.2551], ["H", 0.6667, 0.1667, 0.2551], ["H", 0.8333, 0.5, 0.2551], ["H", 0.0, 0.8333, 0.2551], ["H", 1.0, 0.3333, 0.2551], ["Nb", 0.7764, 0.4861, 0.7543], ["O", 0.6781, 0.8441, 0.633], ["O", 0.1587, 0.4135, 0.8462], ["O", 0.7907, 0.3479, 0.7721], ["O", 0.7695, 0.5609, 0.8893], ["Nb", 0.6581, 0.0524, 0.7089], ["Y", 0.4544, 0.152, 0.8836], ["O", 0.3233, 0.7553, 0.9099], ["O", 0.6137, 0.1219, 0.8554], ["O", 0.0944, 0.1033, 0.8011], ["O", 0.2031, 0.2106, 0.8501], ["O", 0.0609, 0.3239, 0.8962], ["Y", 0.1276, 0.0074, 0.9331], ["O", 0.3147, 0.1872, 0.9601], ["O", 0.7149, 0.4233, 0.7178], ["O", 0.4105, 0.5004, 0.8614], ["Y", 0.6949, 0.2793, 0.8146], ["O", 0.5686, 0.0645, 0.7929], ["O", 0.0438, 0.6065, 0.9056], ["O", 0.0077, 0.6823, 0.6807], ["O", 0.4186, 0.2103, 0.6834], ["O", 0.9011, 0.1457, 0.8393], ["O", 0.3564, 0.1702, 0.6299], ["O", 0.0026, 0.497, 0.9603], ["O", 0.5002, 0.2886, 0.8248], ["Nb", 0.9564, 0.7775, 0.6554], ["O", 0.2835, 0.8437, 0.7465], ["O", 0.769, 0.0398, 0.9142], ["O", 0.2106, 0.3707, 0.9601], ["O", 0.3273, 0.7334, 0.8526], ["O", 0.5306, 0.8996, 0.74], ["Nb", 0.3588, 0.8882, 0.9372], ["Y", 0.4627, 0.938, 0.8313], ["Y", 0.1632, 0.6472, 0.6594], ["O", 0.3299, 0.4783, 0.9119], ["Nb", 0.358, 0.3593, 0.9398], ["O", 0.5057, 0.6866, 0.8173], ["Y", 0.1792, 0.7779, 0.8781], ["O", 0.3246, 0.0008, 0.8523], ["O", 0.2046, 0.8817, 0.9603], ["Nb", 0.59, 0.5632, 0.886], ["O", 0.1398, 0.8112, 0.6346], ["Nb", 0.2082, 0.4534, 0.7707], ["O", 0.9586, 0.9958, 0.96], ["O", 0.0441, 0.4287, 0.6873], ["Nb", 0.2219, 0.3412, 0.8805], ["O", 0.5953, 0.4564, 0.7643], ["O", 0.8178, 0.163, 0.9644], ["Nb", 0.0694, 0.2306, 0.8212], ["Nb", 0.4999, 0.1615, 0.6515], ["Nb", 0.1124, 0.3198, 0.7032], ["O", 0.5091, 0.3846, 0.9053], ["Nb", 0.6837, 0.1667, 0.942], ["O", 0.3472, 0.6984, 0.6944], ["Y", 0.5511, 0.5015, 0.8083], ["O", 0.8341, 0.3944, 0.8525], ["O", 0.8192, 0.6441, 0.6324], ["O", 0.6378, 0.9078, 0.6866], ["O", 0.8631, 0.832, 0.6801], ["Nb", 0.7935, 0.8979, 0.9304], ["O", 0.2981, 0.9219, 0.7983], ["Y", 0.8533, 0.5243, 0.9318], ["O", 0.5027, 0.4814, 0.9622], ["Y", 0.8312, 0.2081, 0.8778], ["O", 0.834, 0.1722, 0.6357], ["Y", 0.2968, 0.3016, 0.6549], ["O", 0.6744, 0.8346, 0.962], ["O", 0.3007, 0.4158, 0.6947], ["O", 0.3139, 0.4209, 0.8002], ["O", 0.3995, 0.5946, 0.7512], ["O", 0.6549, 0.314, 0.634], ["Y", 0.5129, 0.6966, 0.6582], ["O", 0.8428, 0.67, 0.9592], ["O", 0.767, 0.2968, 0.9123], ["O", 0.9953, 0.9625, 0.6334], ["O", 0.2391, 0.2098, 0.9071], ["O", 0.5194, 0.0538, 0.9158], ["O", 0.6713, 0.311, 0.9617], ["O", 0.9347, 0.8925, 0.9096], ["O", 0.549, 0.1321, 0.7317], ["O", 0.2284, 0.6101, 0.8008], ["Y", 0.2895, 0.1146, 0.8146], ["O", 0.9952, 0.4976, 0.6323], ["Nb", 0.8361, 0.5654, 0.8495], ["O", 0.0738, 0.1659, 0.6828], ["O", 0.5153, 0.0065, 0.9648], ["Y", 0.8493, 0.3426, 0.6601], ["O", 0.4725, 0.9999, 0.6343], ["O", 0.7654, 0.5127, 0.8119], ["O", 0.3779, 0.1491, 0.7657], ["O", 0.9337, 0.659, 0.7614], ["O", 0.476, 0.4998, 0.6366], ["Nb", 0.33, 0.5894, 0.832], ["Y", 0.1293, 0.7188, 0.7801], ["O", 0.6397, 0.1625, 0.6798], ["Y", 0.1711, 0.5389, 0.9306], ["O", 0.1467, 0.3106, 0.7433], ["Nb", 0.3603, 0.7199, 0.7326], ["O", 0.6736, 0.6102, 0.8486], ["O", 0.2661, 0.9566, 0.9087], ["O", 0.0157, 0.7073, 0.8435], ["O", 0.6452, 0.7189, 0.9076], ["O", 0.1486, 0.3172, 0.632], ["O", 0.1659, 0.5804, 0.7482], ["Nb", 0.4364, 0.0174, 0.7631], ["O", 0.0429, 0.338, 0.7924], ["Y", 0.4896, 0.293, 0.7257], ["Y", 0.8581, 0.0077, 0.6597], ["O", 0.3437, 0.6792, 0.6337], ["O", 0.3223, 0.7162, 0.9615], ["O", 0.8454, 0.1559, 0.7112]]}, "structure_after_r2scan": {"lattice_angstrom": [[9.567, 5.524, 0.0], [-9.567, 5.524, 0.0], [0.0, 0.0, 47.227]], "sites_fractional": [["Ga", 0.9996, 0.4982, 0.5935], ["Ga", 0.1635, 0.8296, 0.5951], ["Ga", 0.0023, 0.9954, 0.5944], ["Ga", 0.1633, 0.3329, 0.5937], ["Ga", 0.3339, 0.6653, 0.5942], ["Ga", 0.333, 0.1639, 0.591], ["Ga", 0.4971, 0.5005, 0.5965], ["Ga", 0.6703, 0.835, 0.5943], ["Ga", 0.4968, 0.9957, 0.5942], ["Ga", 0.6659, 0.3322, 0.593], ["Ga", 0.8299, 0.6625, 0.5931], ["Ga", 0.8354, 0.1666, 0.5954], ["N", 0.1672, 0.6656, 0.5807], ["N", 0.3307, 0.9949, 0.5803], ["N", 0.1659, 0.1639, 0.5803], ["N", 0.3332, 0.4994, 0.5804], ["N", 0.5016, 0.8335, 0.5808], ["N", 0.5011, 0.336, 0.5808], ["N", 0.6637, 0.6643, 0.581], ["N", 0.8373, 0.0016, 0.581], ["N", 0.6652, 0.1636, 0.5813], ["N", 0.8314, 0.4966, 0.5803], ["N", 0.9981, 0.8284, 0.58], ["N", 0.9968, 0.3315, 0.5799], ["Ga", 0.167, 0.6667, 0.5395], ["Ga", 0.3327, 0.9984, 0.539], ["Ga", 0.1657, 0.1663, 0.5391], ["Ga", 0.3337, 0.5001, 0.5395], ["Ga", 0.5002, 0.8333, 0.5394], ["Ga", 0.5008, 0.3352, 0.5392], ["Ga", 0.6656, 0.666, 0.5396], ["Ga", 0.8342, 0.0006, 0.5397], ["Ga", 0.6669, 0.166, 0.5396], ["Ga", 0.8335, 0.4998, 0.539], ["Ga", 0.0001, 0.833, 0.5392], ["Ga", 0.9995, 0.3329, 0.5391], ["N", 0.0, 0.5, 0.5256], ["N", 0.1667, 0.8333, 0.5256], ["N", 0.0, 0.0, 0.5256], ["N", 0.1667, 0.3333, 0.5256], ["N", 0.3333, 0.6667, 0.5256], ["N", 0.3333, 0.1667, 0.5256], ["N", 0.5, 0.5, 0.5256], ["N", 0.6667, 0.8333, 0.5256], ["N", 0.5, 0.0, 0.5256], ["N", 0.6667, 0.3333, 0.5256], ["N", 0.8333, 0.6667, 0.5256], ["N", 0.8333, 0.1667, 0.5256], ["Ga", 0.0, 0.5, 0.4841], ["Ga", 0.1667, 0.8333, 0.4841], ["Ga", 0.0, 0.0, 0.4841], ["Ga", 0.1667, 0.3333, 0.4841], ["Ga", 0.3333, 0.6667, 0.4841], ["Ga", 0.3333, 0.1667, 0.4841], ["Ga", 0.5, 0.5, 0.4841], ["Ga", 0.6667, 0.8333, 0.4841], ["Ga", 0.5, 0.0, 0.4841], ["Ga", 0.6667, 0.3333, 0.4841], ["Ga", 0.8333, 0.6667, 0.4841], ["Ga", 0.8333, 0.1667, 0.4841], ["N", 0.1667, 0.6667, 0.4706], ["N", 0.3333, 1.0, 0.4706], ["N", 0.1667, 0.1667, 0.4706], ["N", 0.3333, 0.5, 0.4706], ["N", 0.5, 0.8333, 0.4706], ["N", 0.5, 0.3333, 0.4706], ["N", 0.6667, 0.6667, 0.4706], ["N", 0.8333, 1.0, 0.4706], ["N", 0.6667, 0.1667, 0.4706], ["N", 0.8333, 0.5, 0.4706], ["N", 0.0, 0.8333, 0.4706], ["N", 1.0, 0.3333, 0.4706], ["Ga", 0.1667, 0.6667, 0.4291], ["Ga", 0.3333, 1.0, 0.4291], ["Ga", 0.1667, 0.1667, 0.4291], ["Ga", 0.3333, 0.5, 0.4291], ["Ga", 0.5, 0.8333, 0.4291], ["Ga", 0.5, 0.3333, 0.4291], ["Ga", 0.6667, 0.6667, 0.4291], ["Ga", 0.8333, 1.0, 0.4291], ["Ga", 0.6667, 0.1667, 0.4291], ["Ga", 0.8333, 0.5, 0.4291], ["Ga", 0.0, 0.8333, 0.4291], ["Ga", 1.0, 0.3333, 0.4291], ["N", 0.0, 0.5, 0.4156], ["N", 0.1667, 0.8333, 0.4156], ["N", 0.0, 0.0, 0.4156], ["N", 0.1667, 0.3333, 0.4156], ["N", 0.3333, 0.6667, 0.4156], ["N", 0.3333, 0.1667, 0.4156], ["N", 0.5, 0.5, 0.4156], ["N", 0.6667, 0.8333, 0.4156], ["N", 0.5, 0.0, 0.4156], ["N", 0.6667, 0.3333, 0.4156], ["N", 0.8333, 0.6667, 0.4156], ["N", 0.8333, 0.1667, 0.4156], ["Ga", 0.0, 0.5, 0.3741], ["Ga", 0.1667, 0.8333, 0.3741], ["Ga", 0.0, 0.0, 0.3741], ["Ga", 0.1667, 0.3333, 0.3741], ["Ga", 0.3333, 0.6667, 0.3741], ["Ga", 0.3333, 0.1667, 0.3741], ["Ga", 0.5, 0.5, 0.3741], ["Ga", 0.6667, 0.8333, 0.3741], ["Ga", 0.5, 0.0, 0.3741], ["Ga", 0.6667, 0.3333, 0.3741], ["Ga", 0.8333, 0.6667, 0.3741], ["Ga", 0.8333, 0.1667, 0.3741], ["N", 0.1667, 0.6667, 0.3606], ["N", 0.3333, 1.0, 0.3606], ["N", 0.1667, 0.1667, 0.3606], ["N", 0.3333, 0.5, 0.3606], ["N", 0.5, 0.8333, 0.3606], ["N", 0.5, 0.3333, 0.3606], ["N", 0.6667, 0.6667, 0.3606], ["N", 0.8333, 1.0, 0.3606], ["N", 0.6667, 0.1667, 0.3606], ["N", 0.8333, 0.5, 0.3606], ["N", 0.0, 0.8333, 0.3606], ["N", 1.0, 0.3333, 0.3606], ["H", 0.3333, 1.0, 0.339], ["H", 0.1667, 0.1667, 0.339], ["H", 0.3333, 0.5, 0.339], ["H", 0.5, 0.8333, 0.339], ["H", 0.6667, 0.6667, 0.339], ["H", 0.6667, 0.1667, 0.339], ["H", 0.8333, 0.5, 0.339], ["H", 0.0, 0.8333, 0.339], ["H", 1.0, 0.3333, 0.339], ["Ga", 0.0008, 0.5007, 0.9988], ["Ga", 0.1694, 0.8355, 0.9994], ["Ga", 0.9923, 0.9978, 0.999], ["Ga", 0.1707, 0.3376, 0.9992], ["Ga", 0.3346, 0.6742, 0.9993], ["Ga", 0.3329, 0.1678, 0.0004], ["Ga", 0.5045, 0.5037, 0.0008], ["Ga", 0.6667, 0.833, 0.9995], ["Ga", 0.5018, 0.0011, 0.0046], ["Ga", 0.6677, 0.3348, 0.0017], ["Ga", 0.8337, 0.6687, 0.9971], ["Ga", 0.8352, 0.1665, 0.0022], ["N", 0.1658, 0.6685, 0.0134], ["N", 0.3333, 0.003, 0.0143], ["N", 0.1637, 0.1667, 0.0124], ["N", 0.3363, 0.5059, 0.0126], ["N", 0.5019, 0.8332, 0.0144], ["N", 0.4997, 0.3334, 0.0138], ["N", 0.6693, 0.6681, 0.0135], ["N", 0.8312, 0.9989, 0.0144], ["N", 0.6696, 0.1699, 0.0152], ["N", 0.8349, 0.5024, 0.013], ["N", 0.0017, 0.8351, 0.0123], ["N", 0.0039, 0.335, 0.013], ["Ga", 0.1664, 0.667, 0.0546], ["Ga", 0.3322, 0.0002, 0.0554], ["Ga", 0.1655, 0.1664, 0.0544], ["Ga", 0.3338, 0.5012, 0.0545], ["Ga", 0.5004, 0.832, 0.0554], ["Ga", 0.4999, 0.3332, 0.0552], ["Ga", 0.6679, 0.6671, 0.0546], ["Ga", 0.833, 0.9993, 0.0552], ["Ga", 0.6676, 0.1677, 0.056], ["Ga", 0.8343, 0.5014, 0.0544], ["Ga", 0.9999, 0.8332, 0.054], ["Ga", 0.0011, 0.3343, 0.0547], ["N", 0.0, 0.5, 0.0685], ["N", 0.1667, 0.8333, 0.0685], ["N", 0.0, 0.0, 0.0685], ["N", 0.1667, 0.3333, 0.0685], ["N", 0.3333, 0.6667, 0.0685], ["N", 0.3333, 0.1667, 0.0685], ["N", 0.5, 0.5, 0.0685], ["N", 0.6667, 0.8333, 0.0685], ["N", 0.5, 0.0, 0.0685], ["N", 0.6667, 0.3333, 0.0685], ["N", 0.8333, 0.6667, 0.0685], ["N", 0.8333, 0.1667, 0.0685], ["Ga", 0.0, 0.5, 0.11], ["Ga", 0.1667, 0.8333, 0.11], ["Ga", 0.0, 0.0, 0.11], ["Ga", 0.1667, 0.3333, 0.11], ["Ga", 0.3333, 0.6667, 0.11], ["Ga", 0.3333, 0.1667, 0.11], ["Ga", 0.5, 0.5, 0.11], ["Ga", 0.6667, 0.8333, 0.11], ["Ga", 0.5, 0.0, 0.11], ["Ga", 0.6667, 0.3333, 0.11], ["Ga", 0.8333, 0.6667, 0.11], ["Ga", 0.8333, 0.1667, 0.11], ["N", 0.1667, 0.6667, 0.1235], ["N", 0.3333, 1.0, 0.1235], ["N", 0.1667, 0.1667, 0.1235], ["N", 0.3333, 0.5, 0.1235], ["N", 0.5, 0.8333, 0.1235], ["N", 0.5, 0.3333, 0.1235], ["N", 0.6667, 0.6667, 0.1235], ["N", 0.8333, 1.0, 0.1235], ["N", 0.6667, 0.1667, 0.1235], ["N", 0.8333, 0.5, 0.1235], ["N", 0.0, 0.8333, 0.1235], ["N", 1.0, 0.3333, 0.1235], ["Ga", 0.1667, 0.6667, 0.165], ["Ga", 0.3333, 1.0, 0.165], ["Ga", 0.1667, 0.1667, 0.165], ["Ga", 0.3333, 0.5, 0.165], ["Ga", 0.5, 0.8333, 0.165], ["Ga", 0.5, 0.3333, 0.165], ["Ga", 0.6667, 0.6667, 0.165], ["Ga", 0.8333, 1.0, 0.165], ["Ga", 0.6667, 0.1667, 0.165], ["Ga", 0.8333, 0.5, 0.165], ["Ga", 0.0, 0.8333, 0.165], ["Ga", 1.0, 0.3333, 0.165], ["N", 0.0, 0.5, 0.1785], ["N", 0.1667, 0.8333, 0.1785], ["N", 0.0, 0.0, 0.1785], ["N", 0.1667, 0.3333, 0.1785], ["N", 0.3333, 0.6667, 0.1785], ["N", 0.3333, 0.1667, 0.1785], ["N", 0.5, 0.5, 0.1785], ["N", 0.6667, 0.8333, 0.1785], ["N", 0.5, 0.0, 0.1785], ["N", 0.6667, 0.3333, 0.1785], ["N", 0.8333, 0.6667, 0.1785], ["N", 0.8333, 0.1667, 0.1785], ["Ga", 0.0, 0.5, 0.22], ["Ga", 0.1667, 0.8333, 0.22], ["Ga", 0.0, 0.0, 0.22], ["Ga", 0.1667, 0.3333, 0.22], ["Ga", 0.3333, 0.6667, 0.22], ["Ga", 0.3333, 0.1667, 0.22], ["Ga", 0.5, 0.5, 0.22], ["Ga", 0.6667, 0.8333, 0.22], ["Ga", 0.5, 0.0, 0.22], ["Ga", 0.6667, 0.3333, 0.22], ["Ga", 0.8333, 0.6667, 0.22], ["Ga", 0.8333, 0.1667, 0.22], ["N", 0.1667, 0.6667, 0.2335], ["N", 0.3333, 1.0, 0.2335], ["N", 0.1667, 0.1667, 0.2335], ["N", 0.3333, 0.5, 0.2335], ["N", 0.5, 0.8333, 0.2335], ["N", 0.5, 0.3333, 0.2335], ["N", 0.6667, 0.6667, 0.2335], ["N", 0.8333, 1.0, 0.2335], ["N", 0.6667, 0.1667, 0.2335], ["N", 0.8333, 0.5, 0.2335], ["N", 0.0, 0.8333, 0.2335], ["N", 1.0, 0.3333, 0.2335], ["H", 0.3333, 1.0, 0.2551], ["H", 0.1667, 0.1667, 0.2551], ["H", 0.3333, 0.5, 0.2551], ["H", 0.5, 0.8333, 0.2551], ["H", 0.6667, 0.6667, 0.2551], ["H", 0.6667, 0.1667, 0.2551], ["H", 0.8333, 0.5, 0.2551], ["H", 0.0, 0.8333, 0.2551], ["H", 1.0, 0.3333, 0.2551], ["Nb", 0.7683, 0.466, 0.7606], ["O", 0.6784, 0.8432, 0.6329], ["O", 0.1522, 0.3859, 0.8455], ["O", 0.7885, 0.323, 0.7744], ["O", 0.7552, 0.5266, 0.89], ["Nb", 0.6627, 0.0495, 0.7093], ["Y", 0.4707, 0.1352, 0.8822], ["O", 0.3207, 0.7457, 0.9092], ["O", 0.6203, 0.0929, 0.8563], ["O", 0.097, 0.074, 0.803], ["O", 0.2056, 0.192, 0.8511], ["O", 0.0646, 0.3212, 0.8963], ["Y", 0.1353, 0.9982, 0.934], ["O", 0.3186, 0.1805, 0.9606], ["O", 0.7114, 0.4136, 0.7235], ["O", 0.4076, 0.4819, 0.8593], ["Y", 0.7003, 0.2496, 0.8173], ["O", 0.573, 0.0382, 0.7948], ["O", 0.039, 0.594, 0.9057], ["O", 0.0173, 0.691, 0.6809], ["O", 0.4249, 0.2157, 0.6845], ["O", 0.8963, 0.1224, 0.8393], ["O", 0.3608, 0.1734, 0.6302], ["O", 0.0039, 0.4942, 0.9603], ["O", 0.4996, 0.2551, 0.83], ["Nb", 0.962, 0.7811, 0.6553], ["O", 0.2878, 0.8293, 0.7469], ["O", 0.7986, 0.0049, 0.9103], ["O", 0.2077, 0.3633, 0.9595], ["O", 0.2908, 0.6991, 0.8531], ["O", 0.5349, 0.888, 0.7403], ["Nb", 0.3629, 0.8777, 0.9373], ["Y", 0.4671, 0.9017, 0.8327], ["Y", 0.1627, 0.6442, 0.6593], ["O", 0.3382, 0.4708, 0.9103], ["Nb", 0.3533, 0.3486, 0.9402], ["O", 0.4922, 0.7081, 0.8211], ["Y", 0.1707, 0.772, 0.8794], ["O", 0.3282, 0.9751, 0.8535], ["O", 0.2072, 0.87, 0.9603], ["Nb", 0.5799, 0.5377, 0.8866], ["O", 0.142, 0.8103, 0.6339], ["Nb", 0.2129, 0.4401, 0.7704], ["O", 0.9639, 0.9832, 0.96], ["O", 0.0428, 0.4278, 0.6868], ["Nb", 0.2212, 0.3262, 0.8806], ["O", 0.5812, 0.4275, 0.7689], ["O", 0.8137, 0.1542, 0.9632], ["Nb", 0.0659, 0.2017, 0.8218], ["Nb", 0.5024, 0.1637, 0.6523], ["Nb", 0.1123, 0.3194, 0.7027], ["O", 0.4943, 0.3549, 0.9042], ["Nb", 0.6763, 0.1655, 0.9441], ["O", 0.3503, 0.6987, 0.6937], ["Y", 0.5388, 0.4596, 0.8131], ["O", 0.8374, 0.3729, 0.8539], ["O", 0.8254, 0.6483, 0.6322], ["O", 0.6391, 0.9062, 0.6866], ["O", 0.8679, 0.8349, 0.68], ["Nb", 0.8037, 0.8662, 0.931], ["O", 0.3036, 0.8944, 0.7993], ["Y", 0.8543, 0.5206, 0.9324], ["O", 0.4992, 0.4755, 0.9617], ["Y", 0.8339, 0.1799, 0.8802], ["O", 0.8365, 0.1693, 0.6348], ["Y", 0.3001, 0.3045, 0.6551], ["O", 0.6755, 0.8303, 0.9611], ["O", 0.2979, 0.4245, 0.6931], ["O", 0.3268, 0.4227, 0.8], ["O", 0.4015, 0.5808, 0.7502], ["O", 0.657, 0.3134, 0.6342], ["Y", 0.5122, 0.6948, 0.6579], ["O", 0.8321, 0.6664, 0.9588], ["O", 0.7636, 0.2786, 0.9124], ["O", 0.9978, 0.9644, 0.6331], ["O", 0.2204, 0.1971, 0.9091], ["O", 0.5339, 0.0345, 0.9158], ["O", 0.6701, 0.3154, 0.9619], ["O", 0.9478, 0.8508, 0.9119], ["O", 0.5464, 0.116, 0.7328], ["O", 0.2095, 0.5781, 0.8007], ["Y", 0.2886, 0.0812, 0.8171], ["O", 0.9932, 0.4943, 0.6323], ["Nb", 0.832, 0.5401, 0.8512], ["O", 0.0804, 0.1696, 0.6815], ["O", 0.5099, 0.0071, 0.9657], ["Y", 0.8507, 0.335, 0.6598], ["O", 0.4768, 0.0052, 0.6341], ["O", 0.7575, 0.4814, 0.8135], ["O", 0.383, 0.1277, 0.769], ["O", 0.9267, 0.6402, 0.7651], ["O", 0.4787, 0.5013, 0.636], ["Nb", 0.3175, 0.5718, 0.8324], ["Y", 0.1298, 0.7011, 0.7794], ["O", 0.6394, 0.1581, 0.6805], ["Y", 0.1701, 0.5299, 0.9297], ["O", 0.1563, 0.3031, 0.742], ["Nb", 0.3655, 0.7094, 0.7321], ["O", 0.6694, 0.5874, 0.8495], ["O", 0.2813, 0.9585, 0.9094], ["O", 0.0049, 0.69, 0.8451], ["O", 0.6478, 0.6935, 0.9081], ["O", 0.1564, 0.3235, 0.6314], ["O", 0.1692, 0.5651, 0.7475], ["Nb", 0.4429, 0.9968, 0.7651], ["O", 0.0488, 0.3043, 0.7914], ["Y", 0.488, 0.2777, 0.7289], ["Y", 0.8594, 0.0065, 0.6601], ["O", 0.3441, 0.6787, 0.6332], ["O", 0.3278, 0.7077, 0.9609], ["O", 0.8517, 0.1539, 0.7088]]}, "definitions": "The barrier for holes is the channel's valence edge less the insulator's, and that for electrons is the insulator's conduction edge less the channel's. By our own rule, the glass's valence edge passes over one filled level for every 20 anions, which in oxides usually puts it 0.2 to 0.7 eV under the highest, and with nitrogen can put it further. Its conduction edge passes over up to as many empty levels that are spread over fewer than ten atoms.", "run_times": ["r²SCAN and HSE06 on the channel's crystal (4 atoms): 11 s on 16 vCPUs (Intel Xeon).", "melt, quench and vibrations of the glass with PET-MAD, 6 runs (96 atoms): 883 to 2,058 s each on 4 vCPUs (AMD EPYC, Intel Xeon).", "r²SCAN relaxation of the glass in the DFT code, 6 runs (96 atoms): 120 to 1,867 s each on 16 vCPUs (AMD EPYC, Intel Xeon).", "levels of the glass in the DFT code, once with HSE06 and twice with dielectric-dependent PBE0, 6 runs (96 atoms): 196 to 707 s each on 16 vCPUs (AMD EPYC, Intel Xeon).", "melt and quench of the insulator on the channel with PET-MAD, 10 runs (279 atoms): 805 to 2,415 s each on 16 vCPUs (AMD EPYC, Intel Xeon).", "r²SCAN relaxation of the stack in the DFT code, 10 runs (369 atoms): 397 to 847 s each on 16 vCPUs (AMD EPYC, Intel Xeon)."]}